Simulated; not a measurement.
{"formula": "CuGa3As2Te2", "space_group": "P-4m2", "property": "band gap's change with temperature", "method": {"name": "the non-adiabatic theory of Allen, Heine and Cardona, with r²SCAN's electrons and harmonic phonons from displaced atoms in a supercell, and a learned potential's thermal expansion", "program": "VASP 6.6.1, with our DFT code for the Born charges, the electronic permittivity and the expansion's effect on the gap; UPET 0.3.1 for the learned potentials; phonopy 4.13.0 to test the phonons; and our own scripts for the force constants, the longest polar waves, Fröhlich's estimate and the expansion", "known_error": "In our tests on tetrahedral group IV, III–V and II–VI semiconductors, 12 slopes near 300 K were typically 12% off measurement, mostly too gentle, and 15 zero-point shifts 40% off (most against the values in Miglio et al., arXiv:2011.12765), mostly too large in size, but other crystals may err far more: in LiH the method missed nearly all of the gap's measured fall from 0 to 300 K."}, "notes": ["Each shift, and each change of the cell, is from the static crystal, whose atoms are at rest. A band edge's shift is positive upward in energy. The edges' wave vectors are the ground state's, and a real or warm crystal may order its valleys otherwise. Excitons, spin–orbit coupling and the phonons' anharmonicity are left out.", "The thermal expansion is by the quasi-harmonic approximation to first order, in the learned potential PET-OMAD, on a structure that the potential relaxed and DFT didn't. Its strains are put on the cell that is given, and DFT gives their effect on the gap.", "Such potentials' expansions are typically 10 to 20% off measurement, and sometimes far more, and they often err on which axis expands more.", "The phonons were calculated in one supercell, of 64 atoms and with one wave vector for its electrons, and interpolated to a mesh of 22×22×8, with a correction for longer polar waves.", "With Te, spin–orbit coupling can change an edge and its shift.", "The vibrations are calculated without rVV10, in the cell that was relaxed with it.", "The real gap of some compounds of Cu widens with warming. If this is such a crystal, even the slope's sign may be wrong. After our tests, and with our DFT code, this method gave PbTe +0.03 meV/K in all and −0.08 at a fixed lattice, against a measured +0.3 to +0.5 (quoted in arXiv:1809.02643).", "Fröhlich's binding, αħω, is what the field of the polar phonons alone would give a carrier at its band edge, and is only for comparison. Its mass is the square of the mean of √m over directions and over the edge's bands, a polar phonon's energy from the edge.", "The gap at 300 K is the ground state's gap without spin–orbit coupling plus the shift, so it has that gap's error.", "The remaining notes are on the crystal's structure and ground state.", "r²SCAN+rVV10 puts Cu's and Ag's filled d levels too high, so such a compound's gap is typically 0.6 to 1.1 eV too narrow, and can close.", "With spin–orbit coupling a gap in r²SCAN+rVV10 is usually too narrow, so it needn't be nearer the real one than the gap without."], "caution": "Some of these results are doubtful; see the notes after them.", "values": {"slope_at_300_K_meV_per_K": -0.27, "zero_point_shift_meV": -42, "shift_at_300_K_meV": -96, "change_from_0_to_300_K_meV": -54, "band_gap_at_300_K_in_r²SCAN+rVV10_eV": 0.31, "by_vibrations_at_a_fixed_lattice": {"slope_at_300_K_meV_per_K": -0.14, "zero_point_shift_meV": -18, "shift_at_300_K_meV": -49}, "by_thermal_expansion": {"slope_at_300_K_meV_per_K": -0.13, "zero_point_shift_meV": -24, "shift_at_300_K_meV": -47}, "valence_edge_at_a_fixed_lattice": {"at": "Γ", "slope_at_300_K_meV_per_K": 0.01, "zero_point_shift_meV": 6, "shift_at_300_K_meV": 8}, "conduction_edge_at_a_fixed_lattice": {"at": "Γ", "slope_at_300_K_meV_per_K": -0.12, "zero_point_shift_meV": -13, "shift_at_300_K_meV": -41}, "frohlich_coupling": {"hole": 0.13, "electron": 0.05}, "frohlich_binding_meV": {"hole": 4, "electron": 2}, "frohlich_mass_m_e": {"hole": 0.33, "electron": 0.051}, "mean_electronic_permittivity": 12.2, "mean_static_permittivity": 14.0, "mean_polar_phonon_meV": 30, "mean_phonon_meV": 20, "rms_displacement_along_one_axis_pm": {"Cu": {"0 K": 5.0, "300 K": 11.9}, "Ga": {"0 K": 4.4, "300 K": 9.6}, "As": {"0 K": 4.1, "300 K": 8.8}, "Te": {"0 K": 3.8, "300 K": 9.5}}, "volume_change_in_a_learned_potential_percent": {"0 K": 0.43, "300 K": 0.86}, "axes_change_at_300_K_in_a_learned_potential_percent": {"a": 0.37, "c": 0.12}}, "structure": {"cell": {"a": 4.098, "c": 11.733}, "sites": [["Cu", "1a", 0, 0, 0], ["Ga", "1d", 0, 0, 0.5], ["Ga", "2f", 0.5, 0.5, 0.2653], ["As", "2g", 0, 0.5, 0.3822], ["Te", "2g", 0, 0.5, 0.8742]], "relaxed_in": "r²SCAN+rVV10", "starting_structure": "a calculated one, made by putting other elements into a structure from the Materials Project or the Crystallography Open Database and relaxing it with the learned potential PET-OMat"}, "ground_state": {"method": "r²SCAN+rVV10", "program": "our DFT code", "energy_above_hull_meV_per_atom": 16, "band_gap_eV": 0.4, "band_gap_with_spin_orbit_eV": 0.28, "magnetic_order": "none"}, "notes_on_the_results": {"notes": ["A second learned potential, PET-MAD, gives its own expansion, likewise of a structure that it relaxed, which moves the gap by −20 meV at 0 K and −42 meV at 300 K, with a slope of −0.117 meV/K.", "Halving that mesh moves the shifts at 0 and 300 K by 3 and 2 meV, and the slope by 0.01 meV/K.", "The gap is narrower than any on which the supercell's one wave vector has been tested, so that may screen the vibrations wrongly.", "In VASP's runs for the vibrations, the gap between the wave vectors of the ground state's edges is 0.41 eV before any shift."]}, "run_times": {"this_property": ["Our DFT code, r²SCAN single point (8 atoms, 196 k-points): 14 s on 4 vCPUs (AMD EPYC).", "Our DFT code, r²SCAN DFPT permittivity and Born charges with their ground state (8 atoms, 196 k-points, further k-points of its own for the field's response): 2.9 min on 4 vCPUs (AMD EPYC 9R45).", "The learned potential PET-OMAD, relaxation, and quasi-harmonic phonons in supercells (8-atom unit cell): 2.1 min on 4 vCPUs (AMD EPYC).", "Our DFT code, r²SCAN+rVV10 single point, 7 runs (8 atoms, 196 k-points): 13 to 15 s each on 4 vCPUs (AMD EPYC), summing to 99 s.", "Our DFT code, r²SCAN+rVV10 single point with band energies, 7 runs (8 atoms, 128 k-points, bands at 30 k-points): 13 to 48 s each on 4 vCPUs, summing to 2.6 min.", "The learned potential PET-MAD, relaxation, and quasi-harmonic phonons in supercells (8-atom unit cell): 2.2 min on 4 vCPUs (Intel Xeon).", "Our DFT code, r²SCAN+rVV10 single point with band energies, 3 runs (8 atoms, 128 k-points, bands at 12 k-points): 12 to 13 s each on 4 vCPUs (AMD EPYC), summing to 38 s."]}}